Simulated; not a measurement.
{"formula": "MnPtSi", "space_group": "Pnma", "property": "Bader charges", "method": {"name": "r²SCAN, with Bader's analysis of the density", "program": "our DFT code", "known_error": "In our tests on over 100 crystals, our DFT code's and VASP's mean charges of an element differed by 0.01 e in the median, and by about 0.3 e at most, in perchlorates, where our DFT code's match a calculation with all the electrons."}, "notes": ["A Bader charge is not an oxidation state: in a salt it's usually smaller, and in an alloy it also counts how the atoms share the space.", "Our own script averages the atoms' charges, and gives any maximum of the density on a bond between two like atoms of a non-metal or metalloid to those atoms.", "Electrons between the atoms, as in an electride, count as an atom's unless the density has a maximum there.", "The values leave out spin–orbit coupling.", "The remaining notes are on the crystal's structure and ground state.", "r²SCAN can give a metal moments that are too large, or that the real one lacks, and can choose the wrong order.", "r²SCAN's large moments on Mn made several metals' volumes over 5% too large in our tests."], "structure": {"cell": {"a": 6.271, "b": 3.808, "c": 7.28}, "sites": [["Mn", "4c", 0.027, 0.25, 0.1678], ["Pt", "4c", 0.1558, 0.25, 0.5666], ["Si", "4c", 0.2631, 0.25, 0.8761]], "relaxed_in": "r²SCAN", "starting_structure": "a calculated one from the Open Quantum Materials Database"}, "values": {"mean_charges_e": {"Mn": 0.89, "Pt": -1.65, "Si": 0.77}, "mean_basin_volumes_Å3": {"Mn": 11.2, "Pt": 21.1, "Si": 11.2}}, "ground_state": {"method": "r²SCAN", "program": "our DFT code", "energy_above_hull_meV_per_atom": 0, "magnetic_order": "ferromagnetic"}, "run_times": {"this_property": ["Our DFT code, r²SCAN single point with Bader charges (12 atoms, 540 k-points, spin-polarised): 51 s on 16 vCPUs (AMD EPYC)."]}}